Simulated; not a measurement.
{"material": "amorphous SiO₂/largely crystalline HfO₂ with an oxide layer of 75% La and 25% Hg", "family": "dipole layers between amorphous silica and largely crystalline hafnia", "design": {"dopant": "La", "codopant": "Hg", "share": 25}, "added_cations_1e14_per_cm2": {"Hg": 1.81, "La": 5.44}, "method": "Learned potentials made this structure. NEP89 quenched the two films, and PET-MAD relaxed them, and then, with every mass set to 25 u, melted the middle of the stack at 5000 K, held it at 3200 K for 4.5 ps, cooled it to 1400 K in 9 ps and then to 100 K, and relaxed it. r²SCAN at 500 eV (PAW, Γ point, dipole correction) then relaxed it for up to 12 steps, towards 0.12 eV/Å. Atoms tagged 0 stayed where the potentials put them, and those tagged 2 moved as one body. The undoped stacks' and crystalline oxides' values were calculated beforehand in the DFT code, with the same PAW files. A threshold shift is the vacuum step of a blank, which is the same stack with a layer of HfO₂, less this stack's.", "check_against_measurements": "This method missed its check: for six elements, differences between mean shifts were 0.32 V off, where 0.25 was allowed and predicting no change gives 0.44. That supports a large change's direction, and not its size. The other quantities are unchecked. No measured shift was compared for Hg.", "limits": "There is no silicon channel, gate metal or fixed charge, and the layer was put at the interface by hand. The potentials have no explicit long-range electrostatics. PET-MAD's energies favour large dipoles more than r²SCAN's do, so it probably exaggerates differences between layers. The slab's free faces can set its gap. The melt's height is fixed by an assumed volume for each oxide, which the added thickness mostly repeats.", "note": "This is one small glass. Its step scatters from glass to glass by 0.6 to 1.2 V, depending on the layer, so only the mean of many is a prediction. A state's shares are as the DFT code divides it among the atoms, and another division would give other shares.", "zero_of_the_shifts": "The blank only adds HfO₂ to HfO₂, which should shift nothing, yet its vacuum step lies 0.26 ± 0.05 V from that of the stack with no layer, for an unknown cause. So the zero of these shifts is unsure by about that much, and those from the blank were mostly more negative than the measured ones.", "threshold_shift_of_all_cells_V": {"mean": -0.756, "standard_error": 0.068, "cells": 102, "mean_from_the_stack_with_no_layer": -0.483}, "r2SCAN": {"vacuum_step_hafnia_less_silica_eV": -0.664, "slab_gap_eV": 3.477, "highest_filled_state_shares": {"O": 0.95, "Si": 0.0, "Hf": 0.04, "La": 0.0, "Hg": 0.01}, "lowest_empty_state_shares": {"O": 0.47, "Si": 0.05, "Hf": 0.04, "La": 0.06, "Hg": 0.39}, "threshold_shift_V": -0.566, "largest_force_left_eV_per_angstrom": 0.073, "dopants": {"Hg": {"effective_coordination_number": 2.06, "oxygen_bond_angstrom": 1.991, "share_of_its_oxygens_on_Si": 0.25, "share_of_its_oxygens_on_Hf": 0.5}, "La": {"effective_coordination_number": 4.96, "oxygen_bond_angstrom": 2.4, "share_of_its_oxygens_on_Si": 0.33, "share_of_its_oxygens_on_Hf": 0.67}}, "Si_O_Si_bridges": 44, "oxygens_on_one_Si": 8, "O_O_bonds": 0}, "structure_from_the_learned_potentials": {"cell_angstrom": [10.5, 10.5, 30.0], "elements": "O Si O O Si Si O O O O O Si O Si O Si O O Si O O O O Si Si O Si O Si O Si O O O Si Si O O Si O O O Si O Si O Si Si Si O O O Si Si O O O Si O O O O O O O Si O O O O O O O O O Hf Hf O O O O O O O O Hf O O O O O O O Hf O O O O O O Hf Hf O O O O Hf O Hf Hf O O O Hf Hf O O O O Hf O O O Hf O Hf O O O Hf Hf Hf O Hf O Hf O Hf Hf Hf Hf O O Hf O O La O La O O O O O La O O La Hg La Hg La O", "tags": "1000001100100110001011011011110010101011100100010011000011100010000010102122111222221221122212122111122111111221111212211121222222222211112211111111111111111111111", "positions_angstrom": [[8.237, 9.904, 9.91], [5.124, 1.172, 6.498], [5.323, 3.706, 8.836], [8.865, 1.651, 6.2], [7.66, 2.62, 6.719], [10.136, 1.412, 7.17], [9.377, 1.618, 10.435], [3.82, 0.207, 10.805], [8.237, 4.099, 6.467], [4.528, 6.225, 8.842], [1.152, 0.444, 12.737], [8.641, 9.618, 8.327], [7.549, 8.554, 5.476], [4.155, 9.912, 12.234], [1.35, 4.728, 12.009], [0.167, 6.698, 8.862], [8.772, 8.165, 7.625], [3.753, 8.69, 9.302], [2.863, 9.98, 9.679], [9.89, 0.076, 8.049], [9.73, 4.112, 10.652], [2.859, 8.949, 12.538], [0.75, 8.021, 8.065], [9.565, 7.53, 11.746], [1.373, 9.518, 12.066], [2.434, 0.303, 8.361], [6.446, 7.818, 11.592], [8.059, 8.099, 11.872], [2.345, 3.645, 11.274], [3.304, 4.371, 10.208], [5.025, 7.752, 8.886], [9.002, 6.321, 5.657], [7.919, 0.709, 12.394], [10.246, 2.674, 8.199], [9.847, 3.877, 15.058], [6.013, 2.256, 9.032], [5.136, 6.594, 16.003], [3.163, 4.462, 7.438], [10.316, 2.783, 9.856], [1.348, 2.654, 10.397], [5.566, 9.1, 12.148], [3.552, 1.296, 6.117], [1.809, 5.321, 7.136], [3.266, 2.97, 12.402], [9.44, 5.14, 6.685], [1.423, 5.681, 8.689], [2.34, 0.419, 6.751], [10.235, 4.655, 12.121], [8.935, 7.883, 6.017], [7.305, 10.165, 7.603], [1.484, 9.578, 10.435], [9.311, 5.329, 15.58], [4.047, 4.688, 8.83], [1.264, 8.144, 6.516], [5.156, 1.198, 8.135], [0.493, 4.634, 6.416], [6.21, 7.822, 9.979], [8.06, 0.778, 10.787], [9.83, 3.719, 13.392], [9.471, 5.82, 8.163], [0.996, 1.225, 6.346], [10.416, 8.448, 5.612], [9.547, 6.079, 12.491], [2.024, 6.709, 6.27], [6.22, 2.295, 6.007], [6.49, 9.203, 6.555], [7.465, 2.416, 8.323], [5.609, 8.139, 7.41], [10.113, 7.219, 10.258], [2.268, 9.375, 6.229], [6.561, 1.634, 10.47], [5.518, 10.246, 5.82], [4.371, 4.974, 24.474], [4.304, 0.542, 13.361], [6.856, 10.223, 22.707], [8.331, 3.223, 24.094], [1.294, 6.517, 19.963], [5.316, 8.432, 20.813], [7.4, 8.287, 15.425], [1.606, 3.22, 22.708], [4.373, 8.472, 24.471], [6.853, 3.224, 22.711], [9.578, 3.232, 22.506], [4.374, 1.473, 24.471], [5.813, 5.195, 20.957], [5.741, 4.974, 23.001], [4.331, 10.225, 22.514], [6.434, 1.812, 17.747], [2.968, 7.212, 19.126], [1.606, 6.72, 22.71], [1.931, 1.468, 24.521], [9.626, 1.475, 24.46], [3.529, 1.671, 19.938], [0.492, 4.97, 22.993], [9.088, 1.081, 20.069], [7.185, 8.474, 24.522], [1.93, 4.968, 24.523], [0.82, 1.84, 20.811], [4.87, 10.408, 18.443], [8.257, 7.11, 18.014], [4.179, 1.914, 17.918], [0.495, 8.469, 22.991], [4.327, 6.725, 22.516], [8.527, 5.16, 19.714], [0.49, 6.128, 18.271], [8.785, 2.788, 15.626], [9.196, 5.407, 17.682], [9.901, 3.336, 18.26], [6.74, 2.969, 16.038], [0.496, 1.469, 22.99], [7.186, 1.472, 24.521], [7.226, 4.555, 17.285], [6.409, 1.463, 14.694], [7.163, 0.879, 19.454], [2.424, 3.258, 20.39], [1.931, 8.471, 24.522], [0.161, 8.248, 20.607], [6.855, 6.723, 22.712], [1.608, 10.221, 22.705], [0.759, 2.053, 17.19], [0.493, 4.687, 20.8], [2.908, 5.223, 20.638], [9.624, 4.976, 24.467], [0.411, 10.397, 20.038], [9.626, 8.472, 24.462], [8.332, 6.721, 24.095], [4.326, 3.228, 22.516], [9.578, 6.724, 22.506], [7.184, 4.973, 24.524], [3.076, 3.219, 24.1], [8.332, 10.222, 24.092], [5.743, 1.472, 23.0], [9.582, 10.224, 22.506], [3.078, 10.219, 24.097], [2.672, 1.39, 16.677], [9.468, 3.181, 20.23], [5.825, 1.013, 20.873], [4.438, 6.618, 20.388], [3.078, 6.719, 24.1], [5.744, 8.474, 22.999], [4.187, 10.247, 20.336], [7.537, 9.415, 19.229], [0.425, 0.385, 18.202], [6.498, 4.409, 19.226], [0.124, 8.531, 12.444], [4.647, 3.763, 18.817], [6.949, 6.201, 14.509], [2.084, 3.206, 18.433], [5.662, 2.457, 12.788], [6.082, 6.503, 12.395], [5.547, 6.346, 18.722], [7.474, 2.904, 20.043], [0.366, 0.976, 15.372], [6.447, 3.984, 14.259], [2.34, 1.679, 14.332], [4.65, 3.216, 16.286], [0.854, 3.584, 15.61], [6.238, 8.255, 17.509], [6.89, 10.084, 14.884], [3.818, 5.293, 17.136], [9.476, 0.807, 13.869], [8.279, 7.52, 20.328], [2.297, 9.821, 20.183]]}, "structure_after_r2SCAN": {"cell_angstrom": [10.5, 10.5, 30.0], "elements": "O Si O O Si Si O O O O O Si O Si O Si O O Si O O O O Si Si O Si O Si O Si O O O Si Si O O Si O O O Si O Si O Si Si Si O O O Si Si O O O Si O O O O O O O Si O O O O O O O O O Hf Hf O O O O O O O O Hf O O O O O O O Hf O O O O O O Hf Hf O O O O Hf O Hf Hf O O O Hf Hf O O O O Hf O O O Hf O Hf O O O Hf Hf Hf O Hf O Hf O Hf Hf Hf Hf O O Hf O O La O La O O O O O La O O La Hg La Hg La O", "tags": "1000001100100110001011011011110010101011100100010011000011100010000010102122111222221221122212122111122111111221111212211121222222222211112211111111111111111111111", "positions_angstrom": [[8.242, 9.857, 9.9], [5.124, 1.172, 6.498], [5.323, 3.706, 8.836], [8.865, 1.651, 6.2], [7.66, 2.62, 6.719], [10.136, 1.412, 7.17], [9.342, 1.592, 10.43], [3.764, 0.148, 10.856], [8.237, 4.099, 6.467], [4.528, 6.225, 8.842], [1.103, 0.373, 12.691], [8.641, 9.618, 8.327], [7.549, 8.554, 5.476], [4.03, 9.768, 12.262], [1.297, 4.663, 12.014], [0.167, 6.698, 8.862], [8.772, 8.165, 7.625], [3.753, 8.69, 9.302], [2.829, 9.956, 9.683], [9.89, 0.076, 8.049], [9.692, 4.086, 10.621], [2.746, 8.783, 12.462], [0.75, 8.021, 8.065], [9.497, 7.465, 11.737], [1.29, 9.45, 12.022], [2.434, 0.303, 8.361], [6.39, 7.759, 11.593], [7.996, 8.039, 11.869], [2.307, 3.601, 11.263], [3.285, 4.341, 10.203], [5.025, 7.752, 8.886], [9.002, 6.321, 5.657], [7.816, 0.586, 12.33], [10.246, 2.674, 8.199], [9.583, 3.666, 14.997], [6.013, 2.256, 9.032], [4.721, 6.205, 15.937], [3.163, 4.462, 7.438], [10.288, 2.756, 9.854], [1.322, 2.621, 10.367], [5.472, 9.008, 12.178], [3.552, 1.296, 6.117], [1.809, 5.321, 7.136], [3.181, 2.873, 12.386], [9.44, 5.14, 6.685], [1.423, 5.681, 8.689], [2.34, 0.419, 6.751], [10.177, 4.589, 12.112], [8.935, 7.883, 6.017], [7.305, 10.165, 7.603], [1.43, 9.538, 10.388], [9.005, 5.098, 15.529], [4.047, 4.688, 8.83], [1.264, 8.144, 6.516], [5.156, 1.198, 8.135], [0.493, 4.634, 6.416], [6.203, 7.834, 9.975], [8.036, 0.732, 10.755], [9.704, 3.614, 13.327], [9.471, 5.82, 8.163], [0.996, 1.225, 6.346], [10.416, 8.448, 5.612], [9.512, 6.018, 12.472], [2.024, 6.709, 6.27], [6.22, 2.295, 6.007], [6.49, 9.203, 6.555], [7.465, 2.416, 8.323], [5.609, 8.139, 7.41], [10.073, 7.194, 10.247], [2.268, 9.375, 6.229], [6.55, 1.589, 10.434], [5.518, 10.246, 5.82], [3.858, 4.518, 24.387], [4.095, 0.351, 13.437], [6.343, 9.767, 22.619], [7.818, 2.768, 24.006], [0.852, 6.073, 19.911], [4.82, 8.003, 20.732], [6.992, 7.966, 15.495], [1.093, 2.764, 22.62], [3.86, 8.016, 24.384], [6.34, 2.768, 22.624], [9.065, 2.776, 22.419], [3.861, 1.017, 24.384], [5.316, 4.72, 20.873], [5.228, 4.518, 22.914], [3.818, 9.769, 22.427], [6.033, 1.376, 17.598], [2.523, 6.755, 19.043], [1.093, 6.264, 22.623], [1.418, 1.012, 24.434], [9.113, 1.019, 24.372], [3.107, 1.281, 19.858], [-0.021, 4.515, 22.906], [8.612, 0.661, 19.988], [6.672, 8.018, 24.435], [1.418, 4.512, 24.436], [0.344, 1.388, 20.72], [4.474, 10.002, 18.388], [7.838, 6.711, 17.959], [3.797, 1.513, 17.841], [-0.018, 8.013, 22.903], [3.814, 6.27, 22.428], [8.081, 4.748, 19.649], [0.082, 5.683, 18.223], [8.488, 2.577, 15.495], [8.79, 5.037, 17.627], [9.466, 2.925, 18.202], [6.382, 2.617, 15.961], [-0.017, 1.014, 22.902], [6.673, 1.016, 24.434], [6.848, 4.172, 17.199], [6.351, 1.149, 14.563], [6.696, 0.465, 19.367], [1.935, 2.812, 20.352], [1.418, 8.015, 24.434], [-0.299, 7.808, 20.526], [6.342, 6.267, 22.624], [1.095, 9.765, 22.617], [0.349, 1.697, 17.142], [0.03, 4.237, 20.729], [2.457, 4.764, 20.552], [9.111, 4.52, 24.38], [-0.075, 9.965, 19.912], [9.113, 8.016, 24.375], [7.819, 6.266, 24.007], [3.813, 2.773, 22.429], [9.066, 6.268, 22.418], [6.671, 4.517, 24.437], [2.564, 2.763, 24.013], [7.819, 9.766, 24.004], [5.23, 1.017, 22.912], [9.069, 9.768, 22.418], [2.565, 9.763, 24.01], [2.279, 0.99, 16.665], [8.995, 2.743, 20.154], [5.365, 0.583, 20.794], [3.978, 6.176, 20.311], [2.565, 6.263, 24.013], [5.231, 8.018, 22.912], [3.715, 9.837, 20.259], [7.104, 9.004, 19.174], [-0.066, 0.014, 18.096], [6.084, 4.041, 19.142], [0.039, 8.485, 12.422], [4.273, 3.379, 18.618], [6.586, 5.914, 14.504], [1.672, 2.832, 18.379], [5.494, 2.168, 12.709], [6.007, 6.413, 12.327], [5.152, 5.959, 18.679], [7.001, 2.482, 19.924], [0.108, 0.696, 15.296], [6.072, 3.698, 14.226], [2.165, 1.568, 14.374], [4.238, 2.748, 16.095], [0.565, 3.329, 15.607], [5.751, 7.892, 17.493], [6.677, 9.767, 14.879], [3.35, 4.892, 17.026], [9.261, 0.617, 13.819], [7.8, 7.089, 20.279], [1.823, 9.442, 20.047]]}, "run_times": ["melt and quench of 2 cells with the learned potential PET-MAD, 64 runs (163 atoms): 2,840 to 6,545 s each on 4 vCPUs (AMD EPYC, Intel Xeon).", "r²SCAN relaxation, 112 runs (163 atoms): 130 to 1,193 s each on 16 vCPUs (AMD EPYC, Intel Xeon).", "HSE06 single point, 4 runs (163 atoms): 837 to 1,008 s each on 16 vCPUs (Intel Xeon)."]}